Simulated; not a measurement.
{"material": "amorphous SiO₂/largely crystalline HfO₂ with an oxide layer of 50% Ba and 50% Bi", "family": "dipole layers between amorphous silica and largely crystalline hafnia", "design": {"dopant": "Ba", "codopant": "Bi", "share": 50}, "added_cations_1e14_per_cm2": {"Ba": 3.63, "Bi": 3.63}, "method": "Learned potentials made this structure. NEP89 quenched the two films, and PET-MAD relaxed them, and then, with every mass set to 25 u, melted the middle of the stack at 5000 K, held it at 3200 K for 4.5 ps, cooled it to 1400 K in 9 ps and then to 100 K, and relaxed it. r²SCAN at 500 eV (PAW, Γ point, dipole correction) then relaxed it for up to 12 steps, towards 0.12 eV/Å. Atoms tagged 0 stayed where the potentials put them, and those tagged 2 moved as one body. The undoped stacks' and crystalline oxides' values were calculated beforehand in the DFT code, with the same PAW files. A threshold shift is the vacuum step of a blank, which is the same stack with a layer of HfO₂, less this stack's.", "check_against_measurements": "This method missed its check: for six elements, differences between mean shifts were 0.32 V off, where 0.25 was allowed and predicting no change gives 0.44. That supports a large change's direction, and not its size. The other quantities are unchecked. No measured shift was compared for Ba. No measured shift was compared for Bi.", "limits": "There is no silicon channel, gate metal or fixed charge, and the layer was put at the interface by hand. The potentials have no explicit long-range electrostatics. PET-MAD's energies favour large dipoles more than r²SCAN's do, so it probably exaggerates differences between layers. The slab's free faces can set its gap. The melt's height is fixed by an assumed volume for each oxide, which the added thickness mostly repeats.", "note": "This is one small glass. Its step scatters from glass to glass by 0.6 to 1.2 V, depending on the layer, so only the mean of many is a prediction. A state's shares are as the DFT code divides it among the atoms, and another division would give other shares.", "zero_of_the_shifts": "The blank only adds HfO₂ to HfO₂, which should shift nothing, yet its vacuum step lies 0.26 ± 0.05 V from that of the stack with no layer, for an unknown cause. So the zero of these shifts is unsure by about that much, and those from the blank were mostly more negative than the measured ones.", "threshold_shift_of_all_cells_V": {"mean": -1.156, "standard_error": 0.077, "cells": 127, "mean_from_the_stack_with_no_layer": -0.893}, "r2SCAN": {"vacuum_step_hafnia_less_silica_eV": -1.343, "slab_gap_eV": 3.509, "highest_filled_state_shares": {"O": 0.89, "Si": 0.01, "Hf": 0.02, "Bi": 0.07, "Ba": 0.0}, "lowest_empty_state_shares": {"O": 0.44, "Si": 0.01, "Hf": 0.09, "Bi": 0.44, "Ba": 0.03}, "threshold_shift_V": -0.217, "largest_force_left_eV_per_angstrom": 1.18, "dopants": {"Ba": {"effective_coordination_number": 5.89, "oxygen_bond_angstrom": 2.708, "share_of_its_oxygens_on_Si": 0.5, "share_of_its_oxygens_on_Hf": 0.45}, "Bi": {"effective_coordination_number": 3.4, "oxygen_bond_angstrom": 2.151, "share_of_its_oxygens_on_Si": 0.38, "share_of_its_oxygens_on_Hf": 0.46}}, "Si_O_Si_bridges": 42, "oxygens_on_one_Si": 12, "O_O_bonds": 0}, "structure_from_the_learned_potentials": {"cell_angstrom": [10.5, 10.5, 30.0], "elements": "O O Si O O O O Si Si O O Si O O O Si O O Si Si Si O O Si O O O Si O O Si Si O O O O O Si Si O O O Si Si O O Si O O Si O O O O O O O O O Si O Si Si O O O O Si Si O O Si O Hf O Hf O Hf Hf O O Hf Hf O O O O Hf O O O O O O O Hf O Hf O Hf O Hf O O Hf O O Hf O O O Hf O Hf O O O O O Hf O O O Hf O O O O Hf Hf O Hf Hf Hf O O O Hf O O O O O Hf Bi O Bi O O O O Ba O Bi O Ba Ba Bi O O O Ba", "tags": "011101000101001110010010000011001100010010101110111010100001101011110111112211121121222211222112111112122111222222221111121112121221121222211222111111111111111111", "positions_angstrom": [[2.293, 9.936, 7.324], [7.191, 0.227, 10.544], [5.698, 7.384, 11.851], [3.612, 2.688, 10.508], [10.026, 10.475, 7.529], [3.041, 8.736, 17.273], [7.614, 9.796, 6.22], [3.198, 8.731, 6.729], [0.568, 2.601, 8.797], [3.731, 1.416, 12.828], [9.346, 1.275, 5.432], [3.43, 1.258, 11.208], [1.461, 1.271, 8.804], [9.196, 4.045, 5.563], [7.833, 2.52, 11.312], [6.088, 6.04, 9.932], [10.265, 8.663, 16.979], [6.15, 9.936, 8.376], [1.002, 10.329, 8.223], [7.49, 4.091, 11.426], [3.392, 6.002, 7.605], [3.493, 7.612, 7.882], [2.903, 6.14, 14.009], [0.441, 7.893, 5.929], [5.853, 1.203, 6.414], [0.282, 7.858, 7.571], [1.754, 5.787, 7.672], [6.083, 5.442, 6.871], [6.124, 4.54, 10.614], [7.032, 6.999, 10.963], [0.398, 6.431, 8.381], [9.341, 2.633, 6.353], [2.638, 4.963, 11.112], [4.56, 0.36, 10.421], [2.081, 8.043, 5.657], [0.166, 2.857, 7.255], [4.703, 9.292, 6.248], [3.011, 4.069, 9.86], [6.062, 10.117, 6.759], [10.09, 9.16, 5.348], [4.435, 1.947, 15.241], [6.029, 2.026, 8.875], [4.467, 6.006, 14.384], [9.2, 10.286, 6.124], [0.882, 9.449, 9.605], [1.75, 3.659, 8.986], [0.62, 10.172, 11.092], [9.614, 5.577, 7.785], [9.828, 0.675, 10.878], [3.343, 1.019, 14.426], [10.149, 3.227, 9.99], [6.267, 6.156, 8.314], [10.482, 4.894, 12.178], [4.55, 5.86, 6.404], [1.951, 0.64, 11.273], [10.116, 6.56, 5.417], [7.469, 5.895, 6.098], [5.995, 3.833, 6.875], [8.076, 2.392, 7.332], [5.949, 0.537, 9.565], [5.374, 8.875, 12.234], [9.087, 5.544, 6.209], [8.342, 0.979, 11.44], [3.85, 4.76, 8.575], [0.553, 9.068, 12.198], [8.518, 4.984, 10.518], [4.747, 6.824, 10.562], [10.097, 4.757, 10.607], [6.465, 2.39, 7.357], [8.194, 0.392, 12.931], [0.322, 6.126, 9.951], [4.615, 3.365, 16.059], [6.358, 4.611, 20.996], [8.177, 0.884, 20.461], [4.68, 0.577, 22.643], [8.172, 1.839, 24.222], [1.69, 2.266, 19.339], [1.332, 5.941, 20.496], [3.014, 3.677, 18.87], [6.418, 2.99, 24.651], [4.731, 4.828, 18.965], [6.451, 8.592, 19.356], [9.918, 4.424, 23.119], [9.816, 1.961, 20.494], [4.68, 5.827, 22.637], [9.925, 0.548, 24.596], [1.169, 0.582, 22.638], [4.674, 7.086, 24.219], [1.488, 5.036, 18.684], [6.417, 9.541, 14.996], [9.928, 8.24, 24.649], [8.176, 8.555, 22.836], [4.677, 8.554, 22.83], [6.505, 9.92, 20.977], [7.844, 4.672, 18.889], [4.673, 1.839, 24.222], [6.506, 1.986, 20.765], [4.696, 6.082, 20.524], [5.448, 6.422, 13.142], [6.284, 3.389, 19.118], [3.202, 3.709, 16.832], [1.17, 1.839, 24.22], [4.701, 7.514, 19.032], [1.169, 3.306, 22.829], [1.172, 7.09, 24.215], [9.809, 1.042, 16.856], [6.417, 8.922, 17.38], [4.851, 8.85, 16.147], [6.429, 0.548, 24.593], [4.672, 3.301, 22.827], [2.922, 5.797, 24.581], [9.925, 9.676, 23.122], [8.168, 5.832, 22.638], [2.921, 4.42, 23.116], [8.17, 3.305, 22.831], [1.164, 5.83, 22.635], [8.205, 9.997, 18.885], [2.896, 10.223, 20.926], [6.434, 7.127, 20.796], [9.952, 8.76, 18.953], [1.017, 7.576, 19.339], [2.922, 8.237, 24.647], [4.416, 2.274, 19.376], [4.839, 0.78, 20.584], [9.96, 5.133, 20.887], [6.423, 5.797, 24.595], [9.928, 9.855, 20.892], [6.422, 8.238, 24.652], [3.03, 8.741, 19.314], [6.428, 9.672, 23.124], [8.18, 0.581, 22.64], [0.991, 0.837, 20.498], [8.045, 5.821, 20.479], [6.421, 4.424, 23.121], [4.751, 9.97, 19.134], [9.92, 2.991, 24.649], [2.922, 0.548, 24.589], [8.174, 7.087, 24.223], [2.921, 2.988, 24.647], [2.977, 7.237, 20.797], [1.174, 10.127, 18.853], [1.175, 8.556, 22.825], [9.919, 5.798, 24.591], [2.926, 9.672, 23.122], [7.748, 0.467, 16.969], [5.851, 3.214, 17.064], [6.118, 0.09, 13.29], [10.33, 5.046, 15.068], [3.719, 9.995, 14.8], [1.845, 1.45, 14.737], [4.782, 4.472, 14.846], [1.914, 3.792, 13.463], [7.702, 1.93, 18.589], [9.142, 5.848, 13.627], [4.722, 6.983, 15.647], [9.917, 3.407, 18.068], [1.665, 6.519, 16.477], [1.045, 10.385, 16.546], [7.659, 4.473, 12.989], [8.464, 7.463, 19.353], [2.916, 4.616, 20.919], [2.346, 7.399, 11.675]]}, "structure_after_r2SCAN": {"cell_angstrom": [10.5, 10.5, 30.0], "elements": "O O Si O O O O Si Si O O Si O O O Si O O Si Si Si O O Si O O O Si O O Si Si O O O O O Si Si O O O Si Si O O Si O O Si O O O O O O O O O Si O Si Si O O O O Si Si O O Si O Hf O Hf O Hf Hf O O Hf Hf O O O O Hf O O O O O O O Hf O Hf O Hf O Hf O O Hf O O Hf O O O Hf O Hf O O O O O Hf O O O Hf O O O O Hf Hf O Hf Hf Hf O O O Hf O O O O O Hf Bi O Bi O O O O Ba O Bi O Ba Ba Bi O O O Ba", "tags": "011101000101001110010010000011001100010010101110111010100001101011110111112211121121222211222112111112122111222222221111121112121221121222211222111111111111111111", "positions_angstrom": [[2.293, 9.936, 7.324], [7.263, 0.34, 10.502], [5.664, 7.578, 11.71], [3.666, 2.706, 10.416], [10.026, 10.475, 7.529], [2.868, 9.518, 16.967], [7.614, 9.796, 6.22], [3.198, 8.731, 6.729], [0.568, 2.601, 8.797], [4.064, 1.455, 12.651], [9.346, 1.275, 5.432], [3.512, 1.278, 11.109], [1.461, 1.271, 8.804], [9.196, 4.045, 5.563], [7.848, 2.568, 11.53], [6.073, 6.062, 9.934], [10.265, 9.749, 16.674], [6.15, 9.936, 8.376], [1.002, 10.329, 8.223], [7.415, 4.121, 11.477], [3.392, 6.002, 7.605], [3.493, 7.612, 7.882], [2.643, 6.52, 13.843], [0.441, 7.893, 5.929], [5.853, 1.203, 6.414], [0.282, 7.858, 7.571], [1.754, 5.787, 7.672], [6.083, 5.442, 6.871], [6.056, 4.568, 10.632], [7.015, 7.02, 10.959], [0.398, 6.431, 8.381], [9.341, 2.633, 6.353], [2.645, 4.975, 11.102], [4.526, 0.326, 10.262], [2.081, 8.043, 5.657], [0.166, 2.857, 7.255], [4.703, 9.292, 6.248], [3.016, 4.069, 9.851], [6.062, 10.117, 6.759], [10.09, 9.16, 5.348], [4.438, 2.305, 15.091], [6.029, 2.026, 8.875], [4.195, 6.401, 14.282], [9.2, 10.286, 6.124], [0.907, 9.475, 9.625], [1.73, 3.673, 9.01], [0.67, 10.249, 11.108], [9.614, 5.577, 7.785], [9.887, 0.765, 10.872], [3.542, 1.252, 14.203], [10.086, 3.234, 9.939], [6.267, 6.156, 8.314], [10.363, 4.95, 12.148], [4.55, 5.86, 6.404], [2.023, 0.689, 11.298], [10.116, 6.56, 5.417], [7.469, 5.895, 6.098], [5.995, 3.833, 6.875], [8.076, 2.392, 7.332], [5.976, 0.541, 9.551], [5.579, 9.14, 11.933], [9.087, 5.544, 6.209], [8.39, 1.015, 11.473], [3.85, 4.76, 8.575], [0.592, 9.133, 12.204], [8.422, 4.956, 10.474], [4.743, 6.948, 10.434], [10.009, 4.755, 10.575], [6.465, 2.39, 7.357], [8.338, 0.214, 12.881], [0.271, 6.121, 9.942], [4.537, 3.781, 15.794], [6.355, 5.646, 20.615], [8.203, 1.93, 20.111], [4.705, 1.653, 22.27], [8.197, 2.914, 23.848], [1.649, 3.282, 18.982], [1.339, 6.915, 20.097], [3.003, 4.634, 18.496], [6.443, 4.066, 24.277], [4.747, 5.784, 18.512], [6.509, 9.644, 18.971], [9.943, 5.5, 22.746], [9.832, 3.003, 20.159], [4.704, 6.902, 22.264], [9.95, 1.624, 24.223], [1.193, 1.658, 22.265], [4.699, 8.162, 23.846], [1.547, 6.066, 18.267], [6.258, 8.987, 14.737], [9.952, 9.315, 24.276], [8.2, 9.63, 22.462], [4.701, 9.629, 22.457], [6.531, 10.956, 20.603], [7.808, 5.694, 18.512], [4.697, 2.914, 23.849], [6.522, 3.01, 20.398], [4.729, 7.066, 20.056], [5.15, 6.791, 13.028], [6.287, 4.36, 18.782], [3.121, 4.095, 16.553], [1.194, 2.915, 23.847], [4.794, 8.487, 18.398], [1.194, 4.382, 22.456], [1.196, 8.165, 23.842], [9.805, 2.096, 16.411], [6.469, 10.029, 17.002], [4.855, 9.096, 16.168], [6.453, 1.624, 24.22], [4.696, 4.376, 22.454], [2.946, 6.873, 24.208], [9.949, 10.752, 22.749], [8.192, 6.908, 22.265], [2.945, 5.495, 22.743], [8.194, 4.381, 22.458], [1.188, 6.906, 22.262], [8.22, 11.05, 18.52], [2.923, 11.254, 20.593], [6.411, 8.154, 20.36], [9.942, 9.793, 18.661], [0.933, 8.568, 19.09], [2.947, 9.312, 24.274], [4.391, 3.297, 19.146], [4.843, 1.752, 20.231], [9.972, 6.138, 20.5], [6.447, 6.873, 24.222], [9.914, 10.91, 20.55], [6.447, 9.314, 24.279], [2.998, 9.735, 18.94], [6.452, 10.748, 22.751], [8.205, 1.657, 22.267], [1.004, 1.88, 20.18], [8.057, 6.838, 20.084], [6.445, 5.499, 22.748], [4.726, 10.929, 18.774], [9.944, 4.066, 24.276], [2.947, 1.623, 24.216], [8.198, 8.162, 23.85], [2.946, 4.064, 24.274], [3.056, 8.237, 20.316], [1.204, 11.089, 18.622], [1.199, 9.632, 22.452], [9.943, 6.874, 24.218], [2.95, 10.748, 22.749], [7.742, 1.596, 16.608], [5.826, 3.811, 16.755], [6.262, -0.034, 13.407], [10.114, 5.471, 15.018], [3.995, 10.301, 14.727], [1.981, 1.584, 14.267], [4.573, 4.825, 14.544], [1.82, 4.072, 13.485], [7.781, 2.975, 18.249], [9.033, 6.133, 13.435], [4.314, 7.244, 15.653], [9.919, 4.477, 17.649], [1.337, 7.53, 15.948], [1.082, 11.417, 16.328], [7.554, 4.687, 12.996], [8.473, 8.496, 18.992], [2.959, 5.644, 20.543], [2.295, 7.463, 11.404]]}, "run_times": ["melt and quench of 2 cells with the learned potential PET-MAD, 64 runs (162 atoms): 2,281 to 5,493 s each on 4 vCPUs (AMD EPYC, Intel Xeon).", "r²SCAN relaxation, 128 runs (162 atoms): 98 to 1,058 s each on 16 vCPUs (AMD EPYC, Intel Xeon).", "HSE06 single point, 4 runs (162 atoms): 398 to 1,083 s each on 16 vCPUs (AMD EPYC, Intel Xeon)."]}